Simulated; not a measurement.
{"formula": "Fe3Ni5", "space_group": "Cmmm", "property": "relaxed structure and formation energy", "method": {"name": "r²SCAN", "program": "dft", "known_error": "On magnetic metals in our tests, it missed measured formation enthalpies by 0.08 eV per atom and volumes by 2% on average. Its competing phases and elements may have used one too. Put on one zero, their energies agreed within 0.13 meV per atom in nine of ten, but about one magnetic run in fifty ended in another state."}, "notes": ["A learned potential took the relaxation's first steps, and DFT finished it. No distortion of lower symmetry was looked for, except any that an order of spins or orbitals brings, so the crystal may be unstable against one.", "The hull is built from a list of measured and predicted phases of these elements, in the same method. Most of those were relaxed by a learned potential and then loosely by DFT, which in a few left the potential's cell as it was.", "In our tests the cohesive energies of 22 transition metals missed by 0.4 eV per atom on average, and a compound carries its elements' errors in proportion.", "The states at the Fermi level are averaged over about 0.1 eV.", "A label such as Fe1 counts that element's sites, in the structure's order.", "The formation energy is relative to ferromagnetic bcc Fe and ferromagnetic fcc Ni.", "Our list of phases has no other structure of this formula, so none was compared.", "r²SCAN puts the magnetic metals Cr, Fe and Co too low in energy beside many of their compounds, so one that has been made can seem unstable, most of all where that element is among its competing phases. In our tests, the formation energies of CoSb, Co₂P, Zr₂Co, HfCo₂, FeGe, FeSi and Cr₃Si lay about 0.1 to 0.2 eV per atom above measured ones, but those of Pt's alloys with Cr or Fe (CrPt₃, FePt, FePt₃ and Fe₃Pt) lay about as far below.", "r²SCAN can give a metal moments that are too large, or that the real one lacks, and can choose the wrong order."], "structure": {"cell": {"a": 7.062, "b": 7.113, "c": 3.51}, "sites": [["Fe", "2a", 0, 0, 0], ["Fe", "4j", 0, 0.2541, 0.5], ["Ni", "2b", 0.5, 0, 0], ["Ni", "4e", 0.25, 0.25, 0], ["Ni", "4h", 0.2502, 0, 0.5]], "relaxed_in": "r²SCAN", "before_relaxation": {"source": "a calculated one from the Alexandria database", "space_group": "Cmmm", "cell": {"a": 7.117, "b": 7.122, "c": 3.548}, "sites": [["Fe", "2a", 0, 0, 0], ["Fe", "4j", 0, 0.253, 0.5], ["Ni", "2b", 0.5, 0, 0], ["Ni", "4e", 0.25, 0.25, 0], ["Ni", "4h", 0.2491, 0, 0.5]]}}, "values": {"formation_energy_eV_per_atom": -0.105, "energy_above_hull_meV_per_atom": 13, "cohesive_energy_eV_per_atom": 4.76, "band_gap_eV": 0.0, "states_at_fermi_level_per_eV_per_atom": 0.51, "unenhanced_sommerfeld_coefficient_mJ_per_K2_per_mol_of_atoms": 1.21, "density_g_per_cm3": 8.68, "volume_Å3_per_atom": 11.02, "magnetic_order": "ferromagnetic", "kind_of_order_is_decided_in_this_method": true, "net_moment_μB_per_formula_unit": 12.38, "dimensions_of_bonding": 3, "is_polar": false, "nearest_neighbours_Å": {"Fe–Ni": 2.48}, "neighbours": {"Fe1": "8 Ni (4 at 2.49 and 4 at 2.51 Å) and 4 Fe at 2.52 Å [cuboctahedron]", "Fe2": "10 Ni (4 at 2.48, 4 at 2.49 and 2 at 2.53 Å) and 2 Fe at 2.52 Å [cuboctahedron]", "Ni1": "4 Fe at 2.48 Å and 8 Ni (4 at 2.49 and 4 at 2.51 Å) [cuboctahedron]", "Ni2": "6 Fe (4 at 2.49 and 2 at 2.51 Å) and 6 Ni (4 at 2.50 and 2 at 2.51 Å) [cuboctahedron]", "Ni3": "6 Fe (2 at 2.48, 2 at 2.49 and 2 at 2.53 Å) and 6 Ni (2 at 2.49 and 4 at 2.50 Å) [cuboctahedron]"}, "lowest_mixture_of_other_formulas": [{"formula": "FeNi3", "space_group": "Pm-3m", "share_of_atoms": 0.5, "formation_energy_eV_per_atom": -0.13, "structure_is_from": "the Materials Project"}, {"formula": "FeNi", "space_group": "P4/mmm", "share_of_atoms": 0.5, "formation_energy_eV_per_atom": -0.105, "structure_is_from": "the Materials Project"}], "energy_above_that_mixture_meV_per_atom": 13}, "notes_on_the_results": {"notes": ["The relaxed crystal is itself among the listed phases, one from Alexandria."]}, "run_times": {"relaxation_and_ground_state": ["The learned potential PET-OMat, first guess at the structure, which DFT may not use (8 atoms): 8 s on 4 vCPUs (AMD EPYC).", "r²SCAN single point, 4 runs (8 atoms): from 5 s (120 k-points, spin-polarised) to 17 s (512 k-points, spin-polarised, light settings) on 4 vCPUs (AMD EPYC), summing to 42 s.", "r²SCAN single point, 13 runs (spin-polarised): from 12 s (8 atoms, 1,008 k-points) to 35 s (16 atoms, 480 k-points) on 16 vCPUs (AMD EPYC), summing to 4.3 min.", "r²SCAN relaxation, 4 runs (spin-polarised): from 10 s (8 atoms, 448 k-points, 5 steps) to 35 s (16 atoms, 216 k-points, 7 steps) on 16 vCPUs (AMD EPYC), summing to 83 s.", "r²SCAN single point (8 atoms, 512 k-points, spin-polarised, light settings): 41 s on 4 vCPUs (AMD EPYC).", "r²SCAN single point (8 atoms, 512 k-points, spin-polarised, light settings): 84 s on 16 vCPUs (AMD EPYC).", "r²SCAN single point, with its SCF unconverged (8 atoms, 512 k-points, spin-polarised, light settings): 1.9 min on 4 vCPUs (AMD EPYC).", "r²SCAN single point with band energies (8 atoms, 1,008 k-points, bands at 386 k-points, spin-polarised): 29 s on 16 vCPUs (AMD EPYC).", "Together these used 2.2 vCPU-hours."]}}